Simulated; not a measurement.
{"material": "A free film of monoclinic (P2₁/c) Hf0.5Zr0.5O2 with (-111) faces, 5 layers of cations thick, at its crystal's own lattice, with 1 × (O replaced by 2 Cl) on each face of the cell", "series": ["A free film of monoclinic (P2₁/c) Hf0.5Zr0.5O2 with (-111) faces, 5 layers of cations thick, at its crystal's own lattice, with both faces ended alike. What changes is the ending.", "A free film of a compound in the phase monoclinic (P2₁/c) with (-111) faces, 5 layers of cations thick, at its crystal's own lattice, with 1 × (O replaced by 2 Cl) on each face of the cell. What changes is the compound.", "A free film of Hf0.5Zr0.5O2 with faces that come from the fluorite cube's {111}, 5 layers of cations thick, at its crystal's own lattice, with 1 × (O replaced by 2 Cl) on each face of the cell. What changes is the phase and its face."], "method": "Plane-wave PAW DFT in VASP 6.6.1, with static nuclei and a 600 eV cutoff, on a neutral periodic film of Zr10Hf10O38Cl4 with 14 Å of vacuum and a dipole correction. It was cut from the crystal's r²SCAN+rVV10 structure (indexed on a cell of 5.107, 5.209 and 5.268 Å at 90.0°, 99.2° and 90.0°), with a face of 6.726 × 7.295 Å at 63.6°. Hf and Zr fill alternate planes, which cross the film. Energies are on a 1×2 k-mesh that is shifted off Γ. Levels are on a 2×2 one with Γ, which can miss a band's edge, and so are HSE06's energies, as differences from r²SCAN+rVV10's. One-shot HSE06 is HSE06's energy and levels on r²SCAN+rVV10's orbitals, without self-consistency. There is no vibrational energy, substrate or electrode. The learned potential PET-MAD, with an electrostatic term of ours, relaxed 858 arrangements of a face on 1 cut of the crystal, with the inside held, and then 27 whole films. With its steps, r²SCAN+rVV10 relaxed 1 structure. No larger cell was searched, and no other phase unless the film fell into it. Every atom was free, with no symmetry. The other functionals' values are single points on that structure and on its crystal's. By our own marks, a film keeps its phase if at most a twentieth of its middle layers' bonds break, as few are new, and as vectors they lie within 0.42 Å of the crystal's on average. A bond that moves by over 1.2 Å counts as broken.", "known_errors": ["We have no measured energy for this sort of ending.", "The crystals' ionisation energies in HSE06, one-shot or self-consistent, against 9 from photoemission on oxides and GaN: 7% off on average (our mark is 10%), and 3 are too large in size; the changes between them are 71% off (mark 50%), and 24 of 27 go the right way. This missed our marks.", "A search with twice the effort, from another seed, found a lower form, by over 0.02 J/m², in 3 of 34 films with an ending or moved ions that keep their phase. The largest gain was 0.09 J/m², or 8% of their mean surface energy.", "The records give the forms so found, but a film with no such start may have missed as much.", "In PBEsol, Quantum ESPRESSO's energies for each area differ from VASP's by 1.1% on average, in 82 of our bare films.", "On average over the 306 of our bare Hf0.5Zr0.5O2 films that had both, one-shot HSE06 differs from self-consistent HSE06 by 0.2% in the energy for each area, +0.05 eV (+0.6%) in the ionisation energy and +0.13 eV (+2.4%) in the gap."], "thickness_at_the_crystal's_density_nm": 1.57, "r²SCAN+rVV10_phase": "Of the 50 bonds that its middle has as cut, it has broken 0, and it has made 0 new. As vectors they lie 0.03 Å from the crystal's. The coordination there is 6.7. So it keeps its phase.", "energies": {"about": "The film's energy over that of its crystal and the gases, for the area of its two faces, so it's their mean. The cell takes up 4 HCl and gives off 2 H2O, as free molecules at 0 K.", "surface_energy_J_per_m2": {"r²SCAN+rVV10": 0.615, "r²SCAN": 0.482, "PBEsol": 0.432, "LDA": 0.513, "one-shot HSE06": 0.414, "spread_as_percent_of_the_main_value": 33}, "the_compound's_usual_phase": "monoclinic (P2₁/c)", "the_film's_energy_over_that_phase's_crystal_and_the_gases_meV_per_cation": {"r²SCAN+rVV10": 168.6, "r²SCAN": 132.3, "PBEsol": 118.6, "LDA": 140.9, "one-shot HSE06": 113.7}, "coverage": "2.27 × (O replaced by 2 Cl) per nm²", "energy_of_the_change_from_the_bare_film_eV": {"for": "each (O replaced by 2 Cl)", "r²SCAN+rVV10": -2.235, "r²SCAN": -1.96, "PBEsol": -1.906, "LDA": -2.273, "one-shot HSE06": -1.833, "methods_agree_on_the_sign": "yes"}}, "r²SCAN+rVV10_stress": {"about": "The film's stress beyond its crystal's, as the mean of its two faces. It's positive where a face would shrink, and x is along the cell's first axis.", "surface_stress_N_per_m": {"xx": 0.84, "yy": 1.63, "xy": 0.02}}, "levels_eV": {"the_top's_vacuum_over_the_bottom's": {"r²SCAN+rVV10": -0.03, "r²SCAN": -0.03, "PBEsol": -0.02, "LDA": -0.03}, "about_the_edges": "Against the vacuum beside each face. The film's own edges are its last filled and first empty levels, wherever in the film they lie. The crystal's edges are those of the bulk, placed by the mean potential at the middle layers' cations, so they leave out surface states and confinement.", "the_film's_own_edges": {"r²SCAN+rVV10": {"top": {"ionisation_energy": 7.55, "electron_affinity": 3.7}, "bottom": {"ionisation_energy": 7.58, "electron_affinity": 3.73}, "gap": 3.85}, "one-shot HSE06": {"top": {"ionisation_energy": 8.24, "electron_affinity": 3.25}, "bottom": {"ionisation_energy": 8.27, "electron_affinity": 3.28}, "gap": 4.99}}, "the_crystal's_edges": {"r²SCAN+rVV10": {"top": {"ionisation_energy": 8.04, "electron_affinity": 3.77}, "bottom": {"ionisation_energy": 8.07, "electron_affinity": 3.8}, "gap": 4.27}, "one-shot HSE06": {"top": {"ionisation_energy": 8.77, "electron_affinity": 3.33}, "bottom": {"ionisation_energy": 8.8, "electron_affinity": 3.35}, "gap": 5.44}}, "change_in_the_crystal's_ionisation_energy_from_the_bare_film_as_the_faces'_mean": {"r²SCAN+rVV10": 0.84, "one-shot HSE06": 0.84, "methods_agree_on_the_sign": "yes"}}, "r²SCAN+rVV10_structure": {"about": "Coordinations are Hoppe's effective ones, with their weighted bond lengths. An anion's charge is Bader's, with its hydrogens'. A face's anions are those down to 1.2 Å under its outer layer of cations.", "space_group_within_0.05_A": "P1", "its_cut_leaves_two_like_faces": true, "the_crystal": {"coordination": 6.7, "bond_A": 2.134, "bader_charge_e": 2.67, "anions": ["4 O on 3 cations at 2.09 Å, -1.31 e", "4 O on 4 cations at 2.20 Å, -1.36 e"]}, "layers_of_cations_from_the_top": {"coordination": [6.4, 6.8, 6.7, 6.8, 6.4], "bond_A": [2.175, 2.134, 2.133, 2.133, 2.181], "bader_charge_e": [2.63, 2.67, 2.66, 2.66, 2.63]}, "spacings_between_them_A": [3.126, 3.155, 3.156, 3.133], "their_changes_from_the_crystal's_percent": [-0.7, 0.3, 0.3, -0.4], "each_face's_anions_and_any_foreign_ones_inside": {"top": ["2 Cl on 2 cations at 2.66 Å, -0.68 e", "5 O on 3 cations at 2.11 Å, -1.31 e", "2 O on 4 cations at 2.18 Å, -1.34 e"], "bottom": ["2 Cl on 2 cations at 2.65 Å, -0.68 e", "5 O on 3 cations at 2.11 Å, -1.30 e", "2 O on 4 cations at 2.18 Å, -1.34 e"]}, "cell_A": [[6.726, 0.0, 0.0], [3.239, 6.537, 0.0], [0.0, 0.0, 30.9]], "fractional_positions": {"Cl": "0.3677 0.9575 0.7727; 0.7912 0.2194 0.7663; 0.9208 0.6646 0.2357; 0.3449 0.9235 0.2273", "O": "0.1552 0.3621 0.7274; 0.7201 0.8765 0.7169; 0.4011 0.5310 0.7158; 0.1225 0.8990 0.6955; 0.7959 0.5381 0.6818; 0.3563 0.0740 0.6743; 0.7040 0.2028 0.6670; 0.0964 0.5950 0.6418; 0.4555 0.7211 0.6312; 0.0092 0.2434 0.6244; 0.6982 0.8900 0.6093; 0.4208 0.2657 0.5951; 0.0976 0.9153 0.5813; 0.6611 0.4375 0.5752; 0.0174 0.5572 0.5623; 0.4013 0.9584 0.5405; 0.7587 0.0868 0.5294; 0.3151 0.6120 0.5218; 0.0020 0.2567 0.5072; 0.7246 0.6314 0.4933; 0.4021 0.2812 0.4795; 0.9655 0.8042 0.4726; 0.3197 0.9266 0.4605; 0.7022 0.3298 0.4389; 0.0628 0.4541 0.4268; 0.6199 0.9782 0.4199; 0.3053 0.6228 0.4051; 0.0281 0.9991 0.3917; 0.7082 0.6506 0.3769; 0.2688 0.1702 0.3707; 0.6242 0.2898 0.3597; 0.0137 0.6884 0.3335; 0.3660 0.8184 0.3271; 0.9220 0.3553 0.3198; 0.6001 0.9904 0.3037; 0.3239 0.3579 0.2845; 0.9955 0.0183 0.2845; 0.5682 0.5279 0.2747", "Hf": "0.5020 0.2059 0.7162; 0.4798 0.7632 0.7012; 0.8131 0.5794 0.6138; 0.7713 0.1307 0.6016; 0.1172 0.9473 0.5119; 0.0765 0.4983 0.4979; 0.4208 0.3127 0.4108; 0.3823 0.8642 0.3963; 0.7143 0.6814 0.3080; 0.6799 0.2311 0.2975", "Zr": "0.0378 0.6616 0.7045; 0.0067 0.2097 0.6940; 0.3385 0.0284 0.6049; 0.2996 0.5784 0.5909; 0.6449 0.3932 0.5035; 0.6044 0.9431 0.4895; 0.9511 0.7610 0.3994; 0.9091 0.3115 0.3879; 0.2397 0.1284 0.2992; 0.2195 0.6865 0.2839"}}, "run_times": ["a crystal's r²SCAN+rVV10 relaxation in VASP, with steps from PET-MAD (12 atoms): 255 s on 16 vCPUs (AMD EPYC).", "a search of the faces with the learned potential PET-MAD, 5 runs (60 to 62 atoms): 226 to 388 s each on 16 vCPUs (Intel Xeon).", "a film's r²SCAN+rVV10 relaxation in VASP, with steps from PET-MAD, 2 runs (60 to 62 atoms): 659 to 736 s each on 16 vCPUs (AMD EPYC, Intel Xeon).", "relaxations with the learned potential PET-MAD, 2 runs (60 to 62 atoms): 37 to 43 s each on 8 vCPUs (AMD EPYC, Intel Xeon).", "a film's single points in VASP, in r²SCAN+rVV10, r²SCAN, PBEsol and the LDA, with Bader's charges by critic2, 2 runs (60 to 62 atoms): 1,183 to 1,228 s each on 16 vCPUs (AMD EPYC, Intel Xeon).", "a film's one-shot HSE06 single point in VASP, after one in r²SCAN+rVV10, 2 runs (60 to 62 atoms): 1,235 to 1,571 s each on 16 vCPUs (AMD EPYC, Intel Xeon).", "a crystal's single points in VASP, in r²SCAN+rVV10, r²SCAN, PBEsol and the LDA, with Bader's charges by critic2 (12 atoms): 233 s on 8 vCPUs (AMD EPYC).", "a crystal's one-shot HSE06 single point in VASP, after one in r²SCAN+rVV10, 2 runs (12 atoms): 210 to 269 s each on 8 vCPUs (AMD EPYC).", "a crystal's single points in VASP, in r²SCAN+rVV10, r²SCAN, PBEsol and the LDA, with Bader's charges by critic2 (12 atoms): 322 s on 16 vCPUs (AMD EPYC).", "a molecule's r²SCAN+rVV10 relaxation in VASP, and its single points in the other functionals, 2 runs (2 to 3 atoms): 239 to 457 s each on 16 vCPUs (AMD EPYC)."]}